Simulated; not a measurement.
{"step": "N2H4* → NH2NH* + H*", "covered_by": "(Cp)*, 3 in the cell, or 1.9 a nm²", "abbreviations": {"Cp": "cyclopentadienyl, C5H5"}, "face": "Rh(111)", "about": "Part of a network of reactions for the thermal atomic layer deposition of Rh on itself. The slab was cut from the crystal at rev-vdW-DF2's lattice (a = 3.811 Å), and is 6.6 Å thick, with its lowest 50% of atoms held. In rev-vdW-DF2's tests of this slab with Cl, CO and an adatom, a finer k-mesh than the energies' moved an energy of adsorption by up to 0.01 eV (0.6%), a wider cell (where the site was the same) by 0.04 eV (2.1%), and more held layers by 0.06 eV (3.0%), where the percentages are of those energies' mean size. The clean slab has no moment in rev-vdW-DF2, but r²SCAN+rVV10 has a magnetic state that is 3 meV an atom lower, which isn't used.", "method": "Plane-wave PAW DFT in our DFT code. rev-vdW-DF2 made the structures and vibrations, from starts that learned potentials proposed, and r²SCAN+rVV10, optB88-vdW and RPBE are single points on those structures. optB88-vdW is close kin to rev-vdW-DF2, so their agreement shows little. RPBE has no dispersion, so it binds large fragments too weakly, to the slab and to each other. A star marks what is adsorbed. Energies are electronic, with no zero-point energy unless they say so. PET-MAD ran with D3 dispersion. The slab is Rh100, with its lowest 50 atoms held, in a cell of 1.57 nm² by 22.5 Å, with a dipole correction. Its k-mesh is 2×2 shifted for structures and 3×3 for energies, which are extrapolated from a Gaussian smearing of 0.2 eV. Each energy had a search for lower electronic states. rev-vdW-DF2's also tested for a magnet, and the other methods have spin only where it found one. In a bond or a structure the slab's atoms are marked (s) and the layer's (l), and z is from the slab's highest atom under the layer alone. Atoms count as bonded within 1.22 times the sum of their covalent radii plus 0.1 Å, and hollows of different stacking aren't told apart. Wavenumbers are with the slab held still, so by the reduced mass the stretch of a bond to one of its atoms is too low, by up to about half where that atom is much the lighter. The layer is held still too, so the stretch of a heavy atom's bond to one of its light atoms can be several times too low. The layer's copies are spectators, and whatever the equation names is added to them. Every structure has that same count, which stay whole on the slab but are arranged anew, and its energy is taken against the layer alone, as its own search arranged it, which needn't be the lowest way. What is added can squeeze the spectators into the rest of a small cell, which can cost more than on a wide face at this coverage. Only a metal atom that is added, bare or in a complex, may bond to spectators, and not if one of its ligands is their like. Any other bond to one counts as another species, and so as another step. Whether such a layer would form, or last at a process's temperature, isn't tested here. Each reactant and product is at its lowest found, in a cell of its own with the whole layer.", "the_layer_alone_in_rev-vdW-DF2": {"copies_by_their_bonds": {"C to 1 Rh (×5)": 3}}, "search": "The learned potential PET-MAD began 18 scans and 40 guesses with the bonds half made, tried tops in 112 further arrangements of the spectators, and refined the lowest. DFT tried 3 of its lowest paths, and a lower one may exist. Moves between sites, of the spectators too, are taken to be faster than the step.", "known_errors": ["Against 15 barriers of small molecules on Ru, Rh, Ir and NiAl, derived from measurements (three are those of functionals that match molecular beams, one of them RPBE), the mean absolute error was 0.41 eV (46% of the mean size) in rev-vdW-DF2, 0.50 (55%) in r²SCAN+rVV10, 0.35 (39%) in optB88-vdW and 0.16 (18%) in RPBE. On average rev-vdW-DF2 put the 7 from the gas 0.56 eV (77%) too low, the 5 splittings on the surface 0.29 eV (31%) too low and the 3 recombinations 0.28 eV (22%) too high. In rev-vdW-DF2, 29 differences between them of over 0.2 eV (0.87 on average) were 58% off, and 86% had the right sign. So rev-vdW-DF2 missed our pass mark (0.2 eV and 25%, with differences under 50% off and 85% right in sign). RPBE met it. Trends between faces are barely tested. No measured case had a halogen, a precursor or a large ligand, or was on Mo or a silicide.", "That check is of clean faces. Among spectators only two values were checked, water's binding among O on Ru and CO's barrier to burning among O on Rh (with 0.44 of a layer, against the measured 0.5), and the mean absolute error was 0.18 eV (20% of the mean size) in rev-vdW-DF2, 0.33 (37%) in r²SCAN+rVV10, 0.18 (21%) in optB88-vdW and 0.27 (30%) in RPBE. These are too few for a pass.", "A lower arrangement may exist. A fragment that is no step's reactant has seldom had such a start.", "Of 161 random states and tops on covered faces, a search twice as long from another seed found one lower by over 0.1 eV for 29 (18%), by 1.12 eV at most, and only a higher one for 25. It found one for 1 of the 2 that had none.", "In 14 random cases with no spin in the narrower cells, VASP's r²SCAN+rVV10 gave the saddles' heights over their two ends within 0.008 eV of this program's on average (1.0% of their mean size), and 0.04 eV at worst."], "outcome": "The top is a saddle that was converged on DFT's forces, with a negative curvature along its mode. DFT relaxations from its two sides gave the structures before and after it. Those could stop at 0.05 eV/Å, so either may be a shelf and no true minimum.", "top_above_the_reactants_eV": {"covered": {"rev-vdW-DF2": 0.81, "r²SCAN+rVV10": 0.81, "optB88-vdW": 0.87, "RPBE": 1.05, "range": "0.24 eV, 27% of their mean size (0.06 eV without RPBE)"}, "clean": {"rev-vdW-DF2": 0.83, "r²SCAN+rVV10": 0.88, "optB88-vdW": 0.86, "RPBE": 0.88}}, "top_above_the_free_molecule_eV": {"covered": {"rev-vdW-DF2": -0.4, "r²SCAN+rVV10": -0.55, "optB88-vdW": -0.36, "RPBE": 0.66, "range": "1.21 eV, 246% of their mean size (0.19 eV without RPBE)", "signs": "differ, but only by RPBE's"}, "clean": {"rev-vdW-DF2": -0.73, "r²SCAN+rVV10": -0.88, "optB88-vdW": -0.66, "RPBE": 0.28}}, "top_above_the_products_eV": {"covered": {"rev-vdW-DF2": 1.21, "r²SCAN+rVV10": 1.34, "optB88-vdW": 1.17, "RPBE": 1.1, "range": "0.24 eV, 20% of their mean size (0.17 eV without RPBE)"}, "clean": {"rev-vdW-DF2": 1.24, "r²SCAN+rVV10": 1.38, "optB88-vdW": 1.21, "RPBE": 1.16}}, "reaction_energy_eV": {"covered": {"rev-vdW-DF2": -0.41, "r²SCAN+rVV10": -0.53, "optB88-vdW": -0.3, "RPBE": -0.05, "range": "0.48 eV, 149% of their mean size (0.23 eV without RPBE)", "signs": "agree"}, "clean": {"rev-vdW-DF2": -0.4, "r²SCAN+rVV10": -0.5, "optB88-vdW": -0.35, "RPBE": -0.28}}, "rise_of_the_top_from_the_clean_face_eV": {"rev-vdW-DF2": 0.33, "r²SCAN+rVV10": 0.33, "optB88-vdW": 0.3, "RPBE": 0.38, "range": "0.08 eV, 24% of their mean size (0.03 eV without RPBE)", "signs": "agree"}, "rates": {"about": "By transition-state theory, at kT/h over the highest in free energy of the top and the two sides, with no tunnelling, diffusion or count of equivalent paths. Where two fragments meet, a constant is per site, and is to be multiplied by both coverages. The adsorbate's atoms vibrate harmonically on a rigid slab, with imaginary modes and those under 50 cm⁻¹ raised to that, which understates the entropy of what is loosely bound. They leave out the layer's own vibrations and the entropy of its arrangements.", "°C": [200, 300, 400], "forward": {"rev-vdW-DF2_zero_point_change_to_the_top_eV": -0.22, "rev-vdW-DF2_prefactor_over_the_top_at_300_°C_per_s": "5.8e+11", "log10_rate_constant_per_s": {"rev-vdW-DF2": [5.5, 6.6, 7.4], "r²SCAN+rVV10": [5.5, 6.6, 7.4], "optB88-vdW": [4.8, 6.0, 6.9], "RPBE": [2.9, 4.5, 5.6], "range": [2.6, 2.1, 1.8], "range_without_RPBE": [0.7, 0.6, 0.5]}}, "backward": {"rev-vdW-DF2_zero_point_change_to_the_top_eV": -0.07, "rev-vdW-DF2_prefactor_over_the_top_at_300_°C_per_s": "1.9e+13", "log10_rate_constant_per_s": {"rev-vdW-DF2": [1.0, 3.2, 4.7], "r²SCAN+rVV10": [-0.4, 2.1, 3.8], "optB88-vdW": [1.4, 3.6, 5.1], "RPBE": [2.2, 4.2, 5.6], "range": [2.6, 2.1, 1.8], "range_without_RPBE": [1.8, 1.5, 1.3]}}, "from_the_gas": {"about": "Of an ideal gas that is trapped at every collision, and then either leaves or takes this step, on 15 sites a nm². It assumes a free way to where the path begins, which may be a ready hole in the layer, so the real chance may be orders of magnitude lower.", "collisions_per_site_and_s_at_10_Pa": [14000.0, 13000.0, 12000.0], "log10_chance_per_collision_if_the_way_in_is_free": {"rev-vdW-DF2": [0.0, -0.1, -0.4], "r²SCAN+rVV10": [0.0, 0.0, 0.0], "optB88-vdW": [0.0, -0.3, -0.6], "RPBE": [-9.9, -8.9, -8.1], "range": [9.9, 8.9, 8.1], "range_without_RPBE": [0.0, 0.3, 0.6]}}}, "in_rev-vdW-DF2": {"apart": {"N2H4*": "N to 1 Rh", "H*": "H to 3 Rh", "NH2NH*": "N to 2 Rh; N to 1 Rh"}, "along_the_path": {"before": {"eV_against_the_top_on_the_structures_mesh": -0.69, "parting_N1–H2_Å": 1.03, "bonded": "N to 1 Rh (×2)"}, "top": {"eV_against_the_top_on_the_structures_mesh": 0.0, "parting_N1–H2_Å": 1.53, "bonded": "N to 1 Rh (×2); H to 1 Rh"}, "after": {"eV_against_the_top_on_the_structures_mesh": -0.55, "parting_N1–H2_Å": 3.2, "bonded": "N to 1 Rh (×2); H to 1 Rh"}}, "at_the_top": {"bonds_to_the_slab_Å": {"N1–Rh(s)": [2.07], "H2–Rh(s)": [1.69], "N4–Rh(s)": [2.13]}, "own_bonds_Å": {"N1–H3": 1.03, "N1–N4": 1.44, "N4–H5": 1.03, "N4–H6": 1.03}, "bader_charge_e": -0.06, "bader_charges_e": {"N1": -0.61, "H2": 0.13, "H3": 0.34, "N4": -0.65, "H5": 0.37, "H6": 0.37}, "work_function_eV": {"the_layer_alone": 4.02, "with_it": 3.64}, "wavenumbers_cm-1": "847i 142 191 280 367 437 527 580 690 865 1018 1150 1167 1271 1530 3258 3271 3352", "to_the_nearest_spectators_Å": ["H3–H(l) 2.40", "H6–H(l) 2.64", "H2–H(l) 2.98"], "structure_Å": "N1 0.00 0.00 1.86; H2 -1.30 -0.62 1.33; H3 0.60 -0.24 2.66; N4 -0.42 1.38 1.93; H5 0.31 1.99 2.32; H6 -1.30 1.46 2.47; Rh(s) 0.60 -0.41 -0.08; Rh(s) -2.13 -0.46 -0.13; Rh(s) -0.74 1.91 -0.11; H(l) 2.97 -0.63 2.49; H(l) -1.77 4.06 2.51; H(l) -3.44 -2.36 2.48"}}, "notes": ["Some of the clean face's values are from a cell of another width."], "doubts": ["The barrier to getting through the layer from the gas has no estimate here, and may be what limits this step."], "run_times": ["a search for a fragment's layers with the learned potential PET-MAD (160 atoms): 1,438 s on 16 vCPUs (AMD EPYC).", "anneals by molecular dynamics, and relaxations with a learned potential, and not DFT (130 atoms): 100 s on one shared H100.", "relaxations with a learned potential, and not DFT (130 atoms): 1 s on one shared H100.", "rev-vdW-DF2 relaxation of a slab in our DFT code, 4 runs (130 atoms): 118 to 147 s each on 16 vCPUs (AMD EPYC).", "rev-vdW-DF2 single point on a slab in our DFT code, with a search for lower electronic states, 4 runs (130 to 136 atoms): 82 to 1,052 s each on 16 vCPUs (AMD EPYC).", "a search for a fragment's poses with the learned potential PET-MAD (106 atoms): 312 s on 16 vCPUs (AMD EPYC).", "a search for a step's saddles with the learned potential PET-MAD, 2 runs (106 to 136 atoms): 2,065 to 2,797 s each on 16 vCPUs (AMD EPYC, Intel Xeon).", "a search for a fragment's poses among spectators with the learned potential PET-MAD (136 atoms): 561 s on 16 vCPUs (Intel Xeon).", "rev-vdW-DF2 search for a saddle and its ends in our DFT code, with the learned potential PET-MAD choosing the steps (136 atoms): 3,119 s on 16 vCPUs (Intel Xeon).", "r²SCAN+rVV10 single point on a slab in our DFT code, with a search for lower electronic states, 2 runs (130 to 136 atoms): 442 to 603 s each on 16 vCPUs (AMD EPYC, Intel Xeon).", "optB88-vdW single point on a slab in our DFT code, with a search for lower electronic states, 2 runs (130 to 136 atoms): 140 to 378 s each on 16 vCPUs (AMD EPYC, Intel Xeon).", "RPBE single point on a slab in our DFT code, with a search for lower electronic states, 2 runs (130 to 136 atoms): 123 to 201 s each on 16 vCPUs (AMD EPYC, Intel Xeon).", "rev-vdW-DF2 force constants of an adsorbate by finite differences in our DFT code (136 atoms): 1,921 s on 16 vCPUs (Intel Xeon)."]}